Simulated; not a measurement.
{"formula": "Nb4InB2P", "space_group": "P-6m2", "property": "orbital make-up of the electronic states", "method": {"name": "r²SCAN, with Löwdin's projections of the states", "program": "our DFT code", "known_error": "In our tests on 61 crystals, our DFT code and VASP agreed within 0.05 eV on a centre and 1 point on a share nine times in ten, but another choice of orbitals often changes a share by 10 to 60% of itself, and typically moves a centre by 0.1 eV, or by 0.3 for an early metal's d and 0.7 for a metal's p."}, "notes": ["Our DFT code projects the states on free atoms' orbitals, made orthogonal by Löwdin's method, and our own script averages over energy, so counts and shares are approximate.", "A shell's centre is the mean energy of the middle 80% of its filled states, over all its element's atoms, and its marks are the means around their 10% and 90% points. Its count includes its share of the bonds, so a formally empty shell has one too.", "Energies are from the Fermi level, and states are counted down to −17 eV. A shell may have gaps between its marks, so its centre is a mean and needn't be a level. Weight in a distant band can pull a mark far out, and the centre too.", "Densities of states are of both spins, and are converged to about 5%, except beside narrow peaks and in dips. Those at the Fermi level are averaged over about 0.1 eV, so beside a steep edge they take in its tail.", "The rest of the states lies in shells that aren't named, such as most elements' outer s, or in no orbital, as between the atoms. Most metals' empty p shells aren't projected on, so their neighbours' counts and shares take in part of that weight.", "These states are calculated without spin–orbit coupling, which would split In 5p."], "structure": {"cell": {"a": 3.302, "c": 13.039}, "sites": [["Nb", "2g", 0, 0, 0.3705], ["Nb", "2h", "1/3", "2/3", 0.1814], ["In", "1a", 0, 0, 0], ["B", "2i", "2/3", "1/3", 0.2719], ["P", "1d", "1/3", "2/3", 0.5]], "relaxed_in": "r²SCAN", "starting_structure": "a calculated one from the Open Quantum Materials Database"}, "values": {"filled_shells": {"Nb 4d": {"electrons_per_atom": 4.1, "centre_eV": -2.72, "lower_mark_eV": -6.4, "upper_mark_eV": -0.7}, "In 5s": {"electrons_per_atom": 1.1, "centre_eV": -5.37, "lower_mark_eV": -7.9, "upper_mark_eV": -2.4}, "In 5p": {"electrons_per_atom": 2.1, "centre_eV": -2.59, "lower_mark_eV": -6.7, "upper_mark_eV": -0.9}, "B 2p": {"electrons_per_atom": 2.4, "centre_eV": -2.87, "lower_mark_eV": -4.6, "upper_mark_eV": -1.5}, "P 3p": {"electrons_per_atom": 3.5, "centre_eV": -3.82, "lower_mark_eV": -5.9, "upper_mark_eV": -1.5}}, "states_at_the_fermi_level_per_eV_per_atom": 0.23, "mean_states_per_eV_per_atom_in_ranges_from_the_fermi_level": {"−1.5 to 0 eV": 0.51, "−0.3 to 0 eV": 0.2, "0 to 0.3 eV": 0.24, "0 to 1.5 eV": 0.38}, "shares_at_the_fermi_level_percent": {"Nb 4d": 92, "P 3p": 3, "In 5p": 2, "B 2p": 2, "the rest": 2}, "states_at_the_fermi_level_per_eV_per_atom_of_its_element": {"Nb 4d": 0.43, "In 5s": 0.003, "In 5p": 0.033, "B 2p": 0.016, "P 3p": 0.05}}, "ground_state": {"method": "r²SCAN", "program": "our DFT code", "energy_above_hull_meV_per_atom": 66, "magnetic_order": "none"}, "notes_on_the_results": {"notes": ["Within 1.5 eV of the Fermi level the density of states, per eV and atom and averaged over about 0.1 eV, is highest (0.99) at the lower end of that range. Within 1.5 eV of the Fermi level it is lowest (0.19) at −0.15 eV."]}, "run_times": {"this_property": ["Our DFT code, r²SCAN single point with density of states (8 atoms, 432 k-points, 2,645-point k-mesh for the density of states): 30 s on 4 vCPUs (AMD EPYC)."]}}